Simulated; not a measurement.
{"formula": "Pb2PtF8", "space_group": "C2/m", "property": "Bader charges", "method": {"name": "r²SCAN, with Bader's analysis of the density", "program": "our DFT code", "known_error": "In our tests on over 100 crystals, our DFT code's and VASP's mean charges of an element differed by 0.01 e in the median, and by about 0.3 e at most, in perchlorates, where our DFT code's match a calculation with all the electrons."}, "notes": ["Sites are numbered by element in the order of the structure's list, and are given only where an element's atoms differ by 0.05 e or more.", "A Bader charge is not an oxidation state: in a salt it's usually smaller, and in an alloy it also counts how the atoms share the space.", "Our own script averages the atoms' charges, and gives any maximum of the density on a bond between two like atoms of a non-metal or metalloid to those atoms.", "The values leave out spin–orbit coupling.", "The remaining notes are on the crystal's structure and ground state.", "In our tests on compounds of Rh, Ir, Pd, Pt or Au with oxygen or a halogen, the gap in r²SCAN was typically 30 to 50% narrower than HSE06's, which may itself be too wide."], "caution": "The crystal's structure or ground state is in some doubt; see the notes after the results.", "structure": {"cell": {"a": 11.627, "b": 7.627, "c": 4.756, "beta": 122.13}, "sites": [["Pb", "4i", 0.3427, 0, 0.0271], ["Pt", "2a", 0, 0, 0], ["F", "4i", 0.1202, 0, 0.4784], ["F", "4i", 0.4185, 0, 0.649], ["F", "8j", 0.1195, 0.1793, 0.9965]], "relaxed_in": "r²SCAN", "starting_structure": "a calculated one from the Alexandria database"}, "values": {"mean_charges_e": {"Pb": 1.67, "Pt": 2.04, "F": -0.67}, "charges_of_unlike_sites_e": {"F1": -0.63, "F2": -0.78, "F3": -0.64}, "mean_basin_volumes_Å3": {"Pb": 21.0, "Pt": 12.3, "F": 15.3}}, "ground_state": {"method": "r²SCAN", "program": "our DFT code", "energy_above_hull_meV_per_atom": 8, "magnetic_order": "none"}, "notes_on_the_results": {"notes": ["The remaining notes are on the crystal's structure and ground state.", "The crystal's relaxation moved far from the starting structure."]}, "run_times": {"this_property": ["Our DFT code, r²SCAN single point with Bader charges (11 atoms, 224 k-points): 31 s on 4 vCPUs (Intel Xeon)."]}}